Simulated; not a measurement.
{"formula": "Pd2Zn", "space_group": "Pnma", "property": "electric field gradients and quadrupole couplings", "method": {"name": "r²SCAN", "program": "our DFT code", "known_error": "In our tests on 74 crystals, 83 quadrupole couplings of various elements lay typically 10% from the measured ones, and within 25% four times in five, though small ones can be far off."}, "notes": ["The gradients are for atoms at rest. Vzz is the tensor's principal value of largest size. A coupling is the size of eQVzz/h, for the isotope's tabulated quadrupole moment Q (Stone, IAEA, INDC(NDS)-0833, 2021). A site's number counts its element's sites in the structure's order."], "caution": "Some of these results are doubtful; see the notes after them.", "values": {"sites": {"Pd1": {"Vzz_1e21_V_per_m2": -2.97, "asymmetry": 0.42, "isotope": "105Pd", "quadrupole_coupling_size_MHz": 47.3, "highest_NQR_line_MHz": 13.7}, "Pd2": {"Vzz_1e21_V_per_m2": -2.36, "asymmetry": 0.8, "isotope": "105Pd", "quadrupole_coupling_size_MHz": 37.6, "highest_NQR_line_MHz": 10.3}, "Zn": {"Vzz_1e21_V_per_m2": 1.86, "asymmetry": 0.16, "Vzz_axis": "at 65° to its shortest bond (to Pd)", "isotope": "67Zn", "quadrupole_coupling_size_MHz": 5.48, "highest_NQR_line_MHz": 1.64}}}, "structure": {"cell": {"a": 5.349, "b": 4.151, "c": 7.742}, "sites": [["Pd", "4c", 0.0403, 0.25, 0.2233], ["Pd", "4c", 0.1717, 0.25, 0.5692], ["Zn", "4c", 0.1849, 0.25, 0.9006]], "relaxed_in": "r²SCAN", "starting_structure": "a calculated one from the Materials Project"}, "ground_state": {"method": "r²SCAN", "program": "our DFT code", "energy_above_hull_meV_per_atom": 0, "magnetic_order": "none"}, "notes_on_the_results": {"notes": ["The gradient at Pd1 and Pd2 is what is left of large parts that cancel. In our repeats of gradients over 0.3 × 10²¹ V/m² that passed our other checks, our DFT code's and VASP's sizes differed by over a quarter at 3 of 36 sites of Pd and 12 of 55 of Pt.", "At Pd1 and Pd2, a coarser mesh of k-points may change the gradient by up to a quarter, or by 0.04 × 10²¹ V/m² where it is small.", "Where the asymmetry is near 1, Vzz's sign and axis say little.", "The remaining notes are on the crystal's structure and ground state.", "Learned potentials relaxed some other structures of this formula and put them higher, and DFT didn't calculate them, so one may still be lower."]}, "run_times": {"this_property": ["Our DFT code, r²SCAN single point with electric field gradients (12 atoms, 1,056 k-points): 14 s on 16 vCPUs (AMD EPYC).", "Our DFT code, r²SCAN single point with electric field gradients (12 atoms, 504 k-points): 18 s on 4 vCPUs (AMD EPYC).", "Together these used 4.9 vCPU-minutes."]}}